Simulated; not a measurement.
{"formula": "CoThI", "space_group": "P-3m1", "property": "band gap", "method": {"name": "HSE06, without phonons or spin–orbit coupling", "program": "dft", "known_error": "In our tests HSE06 left no gap in two magnets that are measured to have one of about 1 eV or more."}, "notes": ["The calculation keeps the crystal's symmetry, so it could miss a gap that needs orbitals or charges to order, or atoms to pair.", "The remaining notes are on the crystal's structure and ground state.", "Without a U, r²SCAN+rVV10 can turn an insulating oxide or halide with moments into a metal.", "r²SCAN+rVV10 can give a metal moments that are too large, or that the real one lacks, and can choose the wrong order.", "r²SCAN puts the magnetic metals Cr, Fe and Co too low in energy beside many of their compounds, so this crystal's energy above the hull may be too high."], "caution": "Some of these results are doubtful; see the notes after them.", "values": {"band_gap_eV": 0.0, "sizes_of_the_largest_moments_within_atomic_spheres_μB": {"Co": 1.43}}, "structure": {"cell": {"a": 3.994, "c": 11.929}, "sites": [["Co", "2d", "1/3", "2/3", 0.0023], ["Th", "2c", 0, 0, 0.1568], ["I", "2d", "1/3", "2/3", 0.355]], "relaxed_in": "r²SCAN+rVV10", "starting_structure": "a calculated one from the Alexandria database"}, "ground_state": {"method": "r²SCAN+rVV10", "program": "dft", "energy_above_hull_meV_per_atom": 9, "band_gap_eV": 0.0, "band_gap_with_spin_orbit_eV": 0.0, "magnetic_order": "antiferromagnetic"}, "notes_on_the_results": {"notes": ["The valence and conduction bands overlap, by at least 0.12 eV.", "The moments change markedly in HSE06: one on Co is 1.43 μB, against 0.60 μB in r²SCAN+rVV10.", "The remaining notes are on the crystal's structure and ground state.", "In its magnetic order, a distortion strains the crystal by up to 1.1% and shifts atoms by up to 0.09 Å, which is averaged out in the structure that is given."]}, "run_times": {"this_property": ["HSE06 single point with band energies (12 atoms, 48 k-points, bands at 12 k-points, spin-polarised): 5.7 min on 16 vCPUs (Intel Xeon).", "HSE06 single point with band energies (12 atoms, 48 k-points, bands at 12 k-points, spin-polarised): 1.8 min on 32 vCPUs (Intel Xeon).", "PBEsol+U single point, 3 runs (12 atoms, 15 k-points, spin-polarised): 19 to 33 s each on 4 vCPUs (Intel Xeon), summing to 75 s.", "PBEsol+U search for the lowest filling of the orbitals (12 atoms, 15 k-points, spin-polarised, light settings): 2.0 min on 4 vCPUs (Intel Xeon).", "Together these used 2.7 vCPU-hours."]}}